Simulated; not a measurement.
{"formula": "V6NiPd", "space_group": "Pm-3", "property": "relaxed structure and formation energy", "method": {"name": "r²SCAN", "program": "dft", "known_error": "On magnetic metals in our tests, it missed measured formation enthalpies by 0.08 eV per atom and volumes by 2% on average. Its competing phases and elements may have used any of our builds. Put on one zero, their energies agreed within 0.13 meV per atom in nine of ten, but about one magnetic run in fifty ended in another state."}, "notes": ["A learned potential took the relaxation's first steps, and DFT finished it. No distortion of lower symmetry was looked for, except any that an order of spins or orbitals brings, so the crystal may be unstable against one.", "The hull is built from a list of measured and predicted phases of these elements, in the same method. Most of those were relaxed by a learned potential and then loosely by DFT, which in a few left the potential's cell as it was.", "In our tests the cohesive energies of 22 transition metals missed by 0.4 eV per atom on average, and a compound carries its elements' errors in proportion.", "The states at the Fermi level are averaged over about 0.1 eV.", "The formation energy is relative to bcc V, ferromagnetic fcc Ni and fcc Pd (ferromagnetic in r²SCAN, unlike the real metal; the moments lower that metal by about 10 meV per Pd atom).", "Our list of phases has no other structure of this formula, so none was compared.", "r²SCAN can give a metal moments that are too large, or that the real one lacks, and can choose the wrong order."], "values": {"formation_energy_eV_per_atom": -0.151, "energy_above_hull_meV_per_atom": 15, "cohesive_energy_eV_per_atom": 4.75, "band_gap_eV": 0.0, "states_at_fermi_level_per_eV_per_atom": 0.94, "unenhanced_sommerfeld_coefficient_mJ_per_K2_per_mol_of_atoms": 2.21, "density_g_per_cm3": 7.42, "volume_Å3_per_atom": 13.17, "magnetic_order": "antiferromagnetic", "kind_of_order_is_decided_in_this_method": true, "net_moment_μB_per_formula_unit": 0.0, "dimensions_of_bonding": 3, "is_polar": false, "nearest_neighbours_Å": {"V–V": 2.31, "V–Ni": 2.63, "V–Pd": 2.65}, "neighbours": {"V": "10 V (1 at 2.31, 1 at 2.41 and 8 at 2.89 Å), 2 Ni at 2.63 Å and 2 Pd at 2.65 Å", "Ni": "12 V at 2.63 Å [icosahedron]", "Pd": "12 V at 2.65 Å [icosahedron]"}, "lowest_mixture_of_other_formulas": [{"formula": "V3Ni", "space_group": "Pm-3n", "share_of_atoms": 0.5, "formation_energy_eV_per_atom": -0.17, "structure_is_from": "the Materials Project"}, {"formula": "V5Pd", "space_group": "C2/m", "share_of_atoms": 0.321, "formation_energy_eV_per_atom": -0.126, "structure_is_by_analogy": true}, {"formula": "V3Pd2", "space_group": "I4/mmm", "share_of_atoms": 0.179, "formation_energy_eV_per_atom": -0.228, "structure_is_from": "OQMD"}], "energy_above_that_mixture_meV_per_atom": 15}, "structure": {"cell": {"a": 4.723}, "sites": [["V", "6f", 0.2448, 0, 0.5], ["Ni", "1a", 0, 0, 0], ["Pd", "1b", 0.5, 0.5, 0.5]], "relaxed_in": "r²SCAN", "before_relaxation": {"source": "a calculated one from the Open Quantum Materials Database", "space_group": "Pm-3", "cell": {"a": 4.718}, "sites": [["V", "6f", 0.243, 0, 0.5], ["Ni", "1a", 0, 0, 0], ["Pd", "1b", 0.5, 0.5, 0.5]]}}, "notes_on_the_results": {"notes": ["The relaxed crystal is itself among the listed phases, one from OQMD."]}, "run_times": {"relaxation_and_ground_state": ["The learned potential PET-OMat, first guess at the structure, which DFT may not use (8 atoms): 11 s on 4 vCPUs (AMD EPYC).", "r²SCAN single point, 13 runs (8 atoms): from 7 s (5×5×5 k-mesh, spin-polarised) to 42 s (432 k-points, spin-polarised, light settings) on 4 vCPUs (AMD EPYC), summing to 5.2 min.", "r²SCAN single point, 8 runs (spin-polarised): from 12 s to 62 s (both of those: 8 atoms, 432 k-points, light settings) on 16 vCPUs (AMD EPYC), summing to 3.6 min.", "r²SCAN relaxation, 3 runs (8 atoms, 432 k-points, spin-polarised): from 10 s (4 steps) to 18 s (5 steps) on 16 vCPUs (AMD EPYC), summing to 41 s.", "r²SCAN single point with band energies (8 atoms, 896 k-points, bands at 570 k-points, spin-polarised): 56 s on 16 vCPUs (AMD EPYC).", "Together these used 1.7 vCPU-hours."]}}